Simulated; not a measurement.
{"formula": "Y6SbAs2P3", "space_group": "C2/m", "property": "electric field gradients and quadrupole couplings", "method": {"name": "r²SCAN", "program": "dft", "known_error": "In our tests on 74 crystals, 83 quadrupole couplings of various elements lay typically 10% from the measured ones, and within 25% four times in five, though small ones can be far off."}, "notes": ["The gradients are for atoms at rest. Vzz is the tensor's principal value of largest size. A coupling is the size of eQVzz/h, for the isotope's tabulated quadrupole moment Q (Stone, IAEA, INDC(NDS)-0833, 2021). A site's number counts its element's sites in the structure's order.", "Spin–orbit coupling is left out, which can move the gradients at and beside Sb. In our tests it moved some heavy elements' by next to nothing, and Bi's in Bi₂Se₃ by over half."], "caution": "Some of these results are doubtful; see the notes after them.", "values": {"sites": {"Y1": {"Vzz_1e21_V_per_m2": 0.2, "asymmetry": 0.04}, "Y2": {"Vzz_1e21_V_per_m2": -1.52, "asymmetry": 0.07}, "Y3": {"Vzz_1e21_V_per_m2": 1.39, "asymmetry": 0.13}, "Sb": {"Vzz_1e21_V_per_m2": 1.69, "asymmetry": 0.36, "isotope": "121Sb", "quadrupole_coupling_size_MHz": 22.2, "highest_NQR_line_MHz": 6.51}, "As": {"Vzz_1e21_V_per_m2": 0.57, "asymmetry": 0.03, "Vzz_axis": "at 57° to its shortest bond (to Y)", "isotope": "75As", "quadrupole_coupling_size_MHz": 4.27, "highest_NQR_line_MHz": 2.13}, "P1": {"Vzz_1e21_V_per_m2": 0.88, "asymmetry": 0.82}, "P2": {"Vzz_1e21_V_per_m2": -0.53, "asymmetry": 0.1}}}, "structure": {"cell": {"a": 17.949, "b": 4.101, "c": 8.253, "beta": 103.42}, "sites": [["Y", "4i", 0.1666, 0, 0.5865], ["Y", "4i", 0.1729, 0, 0.0834], ["Y", "4i", 0.4989, 0, 0.266], ["Sb", "2a", 0, 0, 0], ["As", "4i", 0.333, 0, 0.6656], ["P", "2c", 0, 0, 0.5], ["P", "4i", 0.3338, 0, 0.1681]], "relaxed_in": "r²SCAN", "starting_structure": "a calculated one from the Alexandria database"}, "ground_state": {"method": "r²SCAN", "program": "dft", "energy_above_hull_meV_per_atom": 28, "magnetic_order": "none"}, "notes_on_the_results": {"notes": ["At As, a coarser mesh of k-points changes the gradient by 17%.", "By Löwdin's projections, As's p orbital along the axis of Vzz holds 1.36 electrons, and the two across it 1.36 each on average. These counts move charge from anions to cations, so they compare only between sites with like neighbours, and to about 0.03 electron. In our tests an imbalance of under 0.2 electron followed the gradient poorly.", "At Y1, Y2, Y3, Sb, P1 and P2, a coarser mesh of k-points may change the gradient by up to a quarter, or by 0.04 × 10²¹ V/m² where it is small.", "Where the asymmetry is near 1, Vzz's sign and axis say little."]}, "run_times": {"this_property": ["r²SCAN single point with electric field gradients, 2 runs (12 atoms): 11 s (288 k-points) and 25 s (756 k-points) on 16 vCPUs (AMD EPYC).", "r²SCAN single point (12 atoms, 288 k-points): 11 s on 16 vCPUs (AMD EPYC).", "Together these used 13 vCPU-minutes."]}}